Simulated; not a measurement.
{"formula": "SrMg2S3", "space_group": "P-3m1", "property": "point defect", "of": {"defect": "F on S's site", "site": ["S", "2d", "1/3", "2/3", 0.8029]}, "method": {"name": "HSE06 supercell at one k-point, with the atoms held where r²SCAN left them after a search in PBEsol, and corrected for its size", "program": "VASP 6.6.1, with our DFT code for the band gap and the permittivities, and pydefect 0.10.1 for the correction"}, "notes": ["Charges from +1 to −1 were calculated, in a supercell of 54 atoms whose images lie 11.6 Å apart. There, at one mean-value k-point, away from Γ, VASP relaxed eleven defect structures with PBEsol, and then, with r²SCAN, the best at each charge that the defect held. A relaxation stops, often at its first step in the second functional, once it is predicted to gain under 4 meV more in the first or 8 meV in the second, and that gain is counted. One that runs out of steps may have up to 50 meV left. The size correction (after Kumagai and Oba) uses a static permittivity of 13.7 to 15.2 by axis. Of two sites it is on the one that is lowest at a charge of +1, by 0.26 eV in PBEsol. Its other charges were started only there, and on another site its levels may differ.", "Only the nearest neighbours are listed, so longer bonds may be left out.", "The remaining notes are on the crystal's structure and ground state.", "The gap in r²SCAN is typically 20 to 30% too narrow, by our tests."], "caution": "Some of these results are doubtful; see the notes after them.", "values": {"host_band_gap_eV": 3.54, "stable_charges": [1, 0], "transition_levels": [{"charges": "+1/0", "above_valence_band_eV": 3.5, "below_conduction_band_eV": 0.03, "kind": "shallow donor"}]}, "structure": {"cell": {"a": 3.875, "c": 9.542}, "sites": [["Sr", "1a", 0, 0, 0], ["Mg", "2d", "1/3", "2/3", 0.3461], ["S", "1b", 0, 0, 0.5], ["S", "2d", "1/3", "2/3", 0.8029]], "relaxed_in": "r²SCAN", "starting_structure": "a calculated one from the Open Quantum Materials Database"}, "ground_state": {"method": "r²SCAN", "program": "our DFT code", "energy_above_hull_meV_per_atom": 76, "magnetic_order": "none"}, "notes_on_the_results": {"notes": ["VASP then ran HSE06 on two of the defect's structures and on the perfect cell, with the atoms held. Those are the states that were stable in r²SCAN or might become so, and the hybrid hasn't tested any other charge. The valence-band top is the perfect cell's highest level, moved by r²SCAN's step from its k-point to the true top, and the gap of 3.5 eV is HSE06's by our DFT code.", "As the Fermi level rises through the gap, the defect's charge goes from +1 to 0. (+1/0) is shallow: no deeper state of its electron was found, and a hydrogen-like model with a calculated band mass of 0.49 free-electron masses binds it by roughly 0.031 eV. No negative state was found to be stable in the gap.", "Counting from the valence-band top, the study from r²SCAN's energies, in the same gap, has (+1/0) shallow, about 0.031 eV from the conduction-band bottom by a hydrogen-like model.", "At a charge of +1, it has 3 Sr at 2.42 Å, where S had 3 Mg at 2.65 Å and 3 Sr at 2.92 Å (of which 3 Mg are now 3.49 Å away), and lies 0.9 Å off the site.", "In HSE06 some of the charge is in a band at a charge of 0, so that state is left out.", "At a charge of −1 the extra electrons spread widely from each of the search's usual starting structures that settled in PBEsol, whose conduction band lies too low. So four distorted starting structures were relaxed again at a k-point where that band lies 0.14 eV higher. None gave a settled structure with those electrons localised in the gap. A DX centre isn't ruled out.", "These further numbers aren't settled. A state at a charge of 0 isn't counted, since some of the charge is in a band. If it is counted, then by HSE06's own states, at +1 and 0, (+1/0) lies 0.07 eV inside the conduction band. The energy of so spread an electron depends on the cell. At its one k-point, the perfect crystal's lowest empty level lies 0.26 eV above the conduction-band bottom, and the electron gains up to 0.12 eV by exchange with itself.", "A shallow level's depth isn't the hybrid's own, since the model takes its mass and permittivity from the study in r²SCAN. HSE06 often makes so wide a gap too narrow, by a few tenths of an eV or, in the widest, by over 2 eV, so levels may lie further from one edge or both than is given, and one just inside the true gap may be missed."], "on_the_method": {"known_error": "Twenty donors' levels were 0.13 eV from measured ones on average, but the eight deeper than 0.1 eV were 0.3 off and the worst 1.2."}}, "run_times": {"this_property": ["Our DFT code, r²SCAN single point (6 atoms, 72 k-points): 7 s on 4 vCPUs (Intel Xeon).", "Our DFT code, HSE06 single point with band energies (6 atoms, 50 k-points, bands at 2 k-points): 9 s on 16 vCPUs (AMD EPYC).", "Our DFT code, r²SCAN single point with band energies (6 atoms, 144 k-points, bands at 4 k-points): 8 s on 4 vCPUs (Intel Xeon).", "Our DFT code, r²SCAN DFPT Γ-point phonons, permittivity and Born charges with their ground state (6 atoms, 72 k-points, further k-points of its own for the field's response): 21 s on 4 vCPUs (Intel Xeon).", "pydefect, finite-size charge corrections, 11 runs: 2 to 3 s each on 4 vCPUs (AMD EPYC), summing to 29 s.", "Its runs, timed or not, include those on the perfect crystal, and the semilocal search for the defect's structures."]}}